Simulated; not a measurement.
{"formula": "Pd6AgBi2", "space_group": "C2/m", "property": "optical response and colour of a metal", "method": {"name": "r²SCAN", "program": "dft", "known_error": "In our tests on 21 metals, its reflectance near 633 nm missed the measured one by 4 percentage points in the median, but by 19 to 28 in copper, TiN and AuAl₂, and in an earlier test by 38 in VN."}, "notes": ["The spectrum is that of independent particles, without local fields or spin–orbit coupling. The free electrons' damping isn't calculated, but taken as 0.1 eV. The transitions between bands are smeared by 0.1 eV, and their lifetimes, which would smooth peaks and dips, are left out.", "A reflectance is a flat surface's at normal incidence, and the colour is that of its mirror reflection in daylight. They and ε are means over polarisations. The film is free-standing and has that mean ε, and the sunlight is AM1.5G. The sphere is far smaller than the wavelength, and a value for a range is a mean over photon energy.", "The lowest plasmon is taken as the first energy at which ε₁ rises through zero with an ε₂ under 2, or under 5 if that zero is sharp."], "values": {"unscreened_plasma_energy_of_free_electrons_eV": 4.27, "least_unscreened_plasma_energy_over_polarisations_eV": 3.67, "polarisation_of_plasmon_and_onset": "in the direction in which the crystal conducts best", "lowest_plasmon_eV": null, "interband_onset_eV": null, "reflectance_percent": {"450 nm": 51, "550 nm": 55, "633 nm": 58, "650 nm": 58}, "permittivity_at_633_nm": {"ε1": -4.9, "ε2": 19}, "interband_ε2": {"0.5 eV": 96, "0.75 eV": 55, "1 eV": 36, "1.25 eV": 27, "1.5 eV": 22, "2 eV": 18, "3 eV": 12, "5 eV": 6.7}, "plasmonic_quality_−ε1/ε2_at_633_nm": 0.26, "colour_CIELAB": {"L*": 79, "a*": 1, "b*": 4, "C*": 4}, "sunlight_absorbed_by_an_opaque_piece_percent": 38, "daylight_through_a_10_nm_film_percent": 26, "width_of_hyperbolic_range_eV": 0.0, "absorption_of_a_small_sphere_in_water_um2_per_um3": {"400 to 700 nm": 18, "700 to 1350 nm": 5.3}, "mean_interband_ε2_from_800_to_2500_nm": 43}, "structure": {"cell": {"a": 8.824, "b": 4.271, "c": 8.548, "beta": 103.63}, "sites": [["Pd", "4i", 0.0078, 0, 0.3354], ["Pd", "4i", 0.3397, 0, 0.1025], ["Pd", "4i", 0.3415, 0, 0.4425], ["Ag", "2a", 0, 0, 0], ["Bi", "4i", 0.3161, 0, 0.7584]], "relaxed_in": "r²SCAN", "starting_structure": "a calculated one from the Alexandria database"}, "ground_state": {"method": "r²SCAN", "program": "dft", "energy_above_hull_meV_per_atom": 16, "magnetic_order": "none"}, "notes_on_the_results": {"notes": ["The free electrons' plasma energy is 4.27 eV (4.8 at 10° from a, 4.2 along b and 3.7 at 24° from c). The plasmon is given for light polarised in the direction in which the crystal conducts best. That polarisation's ε₁ first rises through zero at 9.05 eV, but with an ε₂ of 2.8 that is too damped to count as a plasmon. With such a loss a zero counts only if its width is under a fifth of its energy, and this one's width is more than that energy. That polarisation has no plasmon up to 24 eV.", "For light polarised in the direction in which the crystal conducts best, the ε₂ of the transitions between bands is already over 1 at 0.3 eV, the lowest energy that is looked at, so no onset is given.", "At 633 nm, depending on the polarisation, the reflectance runs from 55 to 62%, a contrast of 6 points by the unrounded values.", "The absorption of a small sphere of it in water has no strong, clear peak between 0.5 and 5 eV, but rises to 72 μm² per μm³ by 5 eV. The sphere's plasmon needs ε₁ near −3.5 and a small ε₂."]}, "run_times": {"this_property": ["r²SCAN single point with independent-particle optics (9 atoms, 384 k-points, 192-point k-mesh for the optics, 157 bands, k·p interpolation between the k-points): 2.5 min on 4 vCPUs (AMD EPYC)."]}}